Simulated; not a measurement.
{"formula": "GaAlSeS", "space_group": "P3m1", "property": "effective masses", "method": {"name": "r²SCAN+rVV10 without spin–orbit coupling or phonons, as the bare bands' conductivity masses, averaged over each edge's carriers at 300 K", "program": "The DFT code and BoltzTraP2 26.3.1", "known_error": "In our tests against HSE06 with spin–orbit coupling, r²SCAN's mean masses were 8% off for the electrons of 12 semiconductors and 13% off for the holes of nine, which were mostly too light."}, "notes": ["A carrier's mass is the harmonic mean over directions.", "The distance to the next band is the least at one k-point, among the states within 0.1 eV of the edge.", "The remaining notes are on the crystal's structure and ground state.", "The gap in r²SCAN+rVV10 is typically 20 to 30% too narrow, by our tests."], "structure": {"cell": {"a": 3.673, "c": 7.95}, "sites": [["Ga", "1a", 0, 0, 0], ["Al", "1a", 0, 0, 0.312], ["Se", "1b", "1/3", "2/3", 0.848], ["S", "1c", "2/3", "1/3", 0.4346]], "relaxed_in": "r²SCAN+rVV10", "starting_structure": "a calculated one from the Alexandria database"}, "values": {"electron_mass_mₑ": 0.56, "electron_masses_by_direction_mₑ": {"in the ab plane": 0.56, "along c": 0.57}, "electron_density_of_states_mass_mₑ": 1.4, "effective_density_of_conduction_states_at_300_K_per_cm3": 4e+19, "conduction_bottom_at": "L", "distance_to_the_next_conduction_band_eV": 0.97, "hole_mass_mₑ": 0.57, "hole_masses_by_direction_mₑ": {"in the ab plane": 3.1, "along c": 0.22}, "hole_density_of_states_mass_mₑ": 1.4, "effective_density_of_valence_states_at_300_K_per_cm3": 4.3e+19, "valence_top_at": "A", "distance_to_the_next_valence_band_eV": 0.53}, "ground_state": {"method": "r²SCAN+rVV10", "program": "dft", "energy_above_hull_meV_per_atom": 67, "magnetic_order": "none"}, "run_times": {"this_property": ["r²SCAN+rVV10 single point with band energies, 6 runs (4 atoms, 108 k-points): from 8 s (bands at 69 k-points) to 12 s (bands at 320 k-points) on 4 vCPUs (AMD EPYC), summing to 58 s.", "BoltzTraP2, band interpolation and Boltzmann transport (4 atoms, 2 bands, 710 irreducible k-points): 46 s on 4 vCPUs (AMD EPYC).", "Together these used 6.9 vCPU-minutes."]}}